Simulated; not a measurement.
{"material": "amorphous SiO₂/largely crystalline HfO₂ with an oxide layer of 75% Pm and 25% Ce", "family": "dipole layers between amorphous silica and largely crystalline hafnia", "design": {"dopant": "Ce", "codopant": "Pm", "share": 75}, "added_cations_1e14_per_cm2": {"Ce": 1.81, "Pm": 5.44}, "method": "Learned potentials made this structure. NEP89 quenched the two films, and PET-MAD relaxed them, and then, with every mass set to 25 u, melted the middle of the stack at 5000 K, held it at 3200 K for 4.5 ps, cooled it to 1400 K in 9 ps and then to 100 K, and relaxed it. r²SCAN in our DFT code at 500 eV (PAW, Γ point, dipole correction) then relaxed it for up to 12 steps, towards 0.12 eV/Å. Atoms tagged 0 stayed where the potentials put them, and those tagged 2 moved as one body. The undoped stacks' and crystalline oxides' values were calculated beforehand in our DFT code, with the same PAW files. A threshold shift is the vacuum step of a blank, which is the same stack with a layer of HfO₂, less this stack's. The learned potential is poor for open 4f shells, so it melted La in place of Pm, and only the DFT relaxation tells the two apart. There Pm is trivalent, with its 4f electrons held in the core, so their levels are left out of the gap.", "check_against_measurements": "This method missed its check: for six elements, differences between mean shifts were 0.32 V off, where 0.25 was allowed and predicting no change gives 0.44. That supports a large change's direction, and not its size. The other quantities are unchecked. No measured shift was compared for Ce. No measured shift was compared for Pm.", "limits": "There is no silicon channel, gate metal or fixed charge, and the layer was put at the interface by hand. The potentials have no explicit long-range electrostatics. PET-MAD's energies favour large dipoles more than r²SCAN's do, so it probably exaggerates differences between layers. The slab's free faces can set its gap. The melt's height is fixed by an assumed volume for each oxide, which the added thickness mostly repeats.", "note": "This is one small glass. Its step scatters from glass to glass by 0.6 to 1.2 V, depending on the layer, so only the mean of many is a prediction. A state's shares are as our DFT code divides it among the atoms, and another division would give other shares.", "caution": "Some of these results are doubtful; see the notes after them.", "zero_of_the_shifts": "The blank only adds HfO₂ to HfO₂, which should shift nothing, yet its vacuum step lies 0.26 ± 0.05 V from that of the stack with no layer, for an unknown cause. So the zero of these shifts is unsure by about that much, and those from the blank were mostly more negative than the measured ones.", "threshold_shift_of_all_cells_V": {"mean": -0.546, "standard_error": 0.064, "cells": 127, "mean_from_the_stack_with_no_layer": -0.279}, "r2SCAN": {"vacuum_step_hafnia_less_silica_eV": -1.681, "slab_gap_eV": 1.756, "highest_filled_state_shares": {"Si": 0.01, "O": 0.94, "Hf": 0.01, "Ce": 0.02, "Pm": 0.03}, "lowest_empty_state_shares": {"Si": 0.0, "O": 0.04, "Hf": 0.0, "Ce": 0.96, "Pm": 0.0}, "threshold_shift_V": 0.201, "largest_force_left_eV_per_angstrom": 0.688, "dopants": {"Ce": {"effective_coordination_number": 3.19, "oxygen_bond_angstrom": 2.096, "share_of_its_oxygens_on_Si": 0.57, "share_of_its_oxygens_on_Hf": 0.0}, "Pm": {"effective_coordination_number": 5.52, "oxygen_bond_angstrom": 2.346, "share_of_its_oxygens_on_Si": 0.38, "share_of_its_oxygens_on_Hf": 0.5}}, "Si_O_Si_bridges": 42, "oxygens_on_one_Si": 12, "O_O_bonds": 0}, "structure_from_the_learned_potentials": {"cell_angstrom": [10.5, 10.5, 29.0], "elements": "Si O Si O O O O O O Si O O Si O O O Si O O O Si O O O Si O O O O O Si O Si Si Si Si Si Si O O O O O Si Si O O O Si O O Si O Si Si O O Si O Si O O O O Si O O O O O Si O O Hf O O O O O O O O Hf Hf O Hf O O Hf O O O O O O O O O Hf Hf Hf Hf Hf Hf Hf O Hf O O O O O Hf Hf Hf Hf O O O Hf O O O Hf O O O Hf O O O O O Hf Hf O O O O Hf O Hf O O O O O O O O Ce O Pm Pm O Ce Pm Pm Pm Pm O O O O O", "tags": "001010011000010001111111000001010000111000110110110101100110010001101110211221221112112121212112221212111221111211212211222211222212122112121221111111111111111111111", "positions_angstrom": [[4.132, 8.754, 5.739], [2.688, 8.373, 5.037], [8.982, 10.277, 13.499], [7.721, 10.191, 6.1], [10.264, 9.461, 14.046], [3.812, 10.216, 6.347], [1.936, 1.716, 5.857], [4.969, 2.225, 9.933], [5.704, 7.653, 10.625], [5.612, 3.394, 6.451], [0.353, 2.418, 7.947], [10.269, 0.332, 6.453], [8.254, 7.881, 8.274], [9.053, 2.572, 10.186], [8.756, 3.938, 7.709], [3.432, 5.638, 8.157], [9.342, 2.672, 8.541], [2.785, 0.823, 10.596], [1.805, 4.985, 16.392], [6.481, 4.959, 9.979], [4.552, 8.742, 10.257], [4.868, 5.543, 13.091], [6.993, 1.812, 12.078], [0.884, 4.205, 11.169], [0.407, 1.832, 6.409], [3.043, 1.366, 8.127], [9.001, 9.326, 8.257], [4.945, 4.82, 6.028], [0.233, 7.231, 5.358], [7.924, 9.151, 13.016], [9.237, 6.753, 5.797], [3.395, 7.976, 9.516], [8.638, 3.799, 6.082], [2.546, 6.866, 8.782], [3.883, 5.871, 6.602], [1.753, 7.31, 5.884], [1.145, 5.814, 11.214], [5.839, 1.496, 13.215], [4.821, 10.144, 9.453], [9.83, 2.774, 5.582], [2.514, 5.866, 5.707], [5.71, 3.415, 8.055], [2.127, 0.316, 13.018], [3.322, 0.177, 12.007], [7.04, 8.724, 5.881], [4.548, 1.116, 12.382], [0.013, 6.64, 11.944], [8.46, 1.379, 8.063], [5.297, 3.826, 9.628], [9.388, 0.851, 12.274], [4.424, 7.41, 6.627], [6.893, 6.442, 10.6], [5.634, 8.903, 5.077], [3.697, 4.884, 12.184], [8.558, 2.209, 11.752], [9.16, 6.843, 7.42], [8.917, 5.226, 5.369], [3.95, 1.062, 9.463], [8.0, 7.185, 9.683], [3.354, 1.25, 6.558], [6.888, 8.104, 7.403], [9.002, 3.395, 12.714], [7.098, 3.296, 5.786], [4.581, 2.198, 6.047], [8.854, 0.055, 7.213], [3.989, 9.196, 11.737], [1.357, 6.3, 9.674], [1.863, 7.658, 7.504], [7.391, 6.342, 12.109], [4.081, 8.329, 14.56], [6.95, 0.174, 15.568], [8.114, 7.74, 5.134], [9.303, 1.547, 23.909], [7.242, 1.624, 18.409], [8.293, 4.958, 20.318], [6.494, 1.545, 23.959], [9.304, 5.049, 23.906], [5.429, 8.441, 19.972], [1.564, 3.296, 22.147], [4.059, 8.546, 23.91], [5.852, 0.177, 18.898], [8.487, 3.231, 18.06], [1.686, 8.698, 18.429], [0.098, 10.294, 23.535], [4.219, 5.052, 17.984], [4.359, 3.594, 19.895], [4.054, 1.552, 23.905], [5.572, 5.282, 20.051], [7.931, 1.547, 22.436], [3.227, 1.502, 20.29], [4.095, 6.795, 21.95], [3.052, 10.208, 18.346], [9.31, 8.548, 23.909], [9.147, 5.247, 14.967], [8.321, 10.334, 18.264], [4.051, 5.05, 23.91], [6.493, 5.045, 23.96], [4.089, 3.303, 21.95], [6.376, 5.308, 18.054], [5.348, 6.796, 23.536], [6.847, 8.724, 18.446], [2.683, 5.047, 22.434], [9.618, 3.359, 19.733], [9.226, 6.737, 19.833], [4.208, 6.794, 19.733], [6.814, 3.296, 22.146], [0.101, 6.796, 23.531], [0.143, 5.354, 19.331], [0.662, 2.209, 14.393], [8.183, 1.632, 20.253], [0.245, 1.526, 20.037], [9.34, 3.295, 21.952], [1.931, 4.845, 18.359], [1.799, 1.469, 18.565], [7.931, 5.047, 22.435], [4.258, 10.147, 19.929], [9.343, 10.295, 21.952], [1.244, 5.047, 23.957], [8.127, 8.609, 20.244], [9.628, 10.277, 19.758], [1.244, 1.545, 23.963], [6.5, 8.548, 23.961], [6.817, 10.295, 22.143], [5.343, 3.297, 23.533], [5.413, 7.187, 17.871], [0.592, 3.191, 18.209], [6.819, 6.798, 22.149], [5.351, 10.295, 23.534], [1.567, 10.297, 22.147], [4.094, 10.293, 21.953], [7.892, 6.822, 18.293], [9.344, 6.798, 21.949], [2.362, 1.58, 16.551], [2.686, 8.548, 22.436], [2.68, 1.547, 22.436], [1.81, 8.349, 16.464], [2.916, 5.043, 20.321], [1.57, 6.798, 22.142], [2.576, 6.056, 11.981], [0.094, 3.295, 23.536], [6.535, 1.466, 16.468], [7.936, 8.547, 22.437], [1.251, 8.545, 23.959], [2.89, 8.54, 20.297], [0.066, 8.352, 19.605], [3.051, 3.095, 18.451], [2.966, 3.611, 12.907], [6.836, 6.967, 14.636], [5.98, 0.17, 14.211], [6.121, 4.644, 16.228], [1.092, 2.569, 12.459], [6.762, 9.322, 16.41], [1.616, 10.34, 15.24], [7.041, 4.649, 13.944], [5.608, 2.75, 14.169], [5.758, 8.037, 13.412], [9.325, 7.202, 13.671], [10.261, 3.646, 15.95], [4.441, 2.916, 16.349], [3.575, 6.772, 16.105], [0.501, 10.385, 18.101], [4.157, 4.464, 10.625], [2.57, 6.853, 18.421], [8.389, 0.561, 14.847], [5.806, 3.051, 18.607]]}, "structure_after_r2SCAN": {"cell_angstrom": [10.5, 10.5, 29.0], "elements": "Si O Si O O O O O O Si O O Si O O O Si O O O Si O O O Si O O O O O Si O Si Si Si Si Si Si O O O O O Si Si O O O Si O O Si O Si Si O O Si O Si O O O O Si O O O O O Si O O Hf O O O O O O O O Hf Hf O Hf O O Hf O O O O O O O O O Hf Hf Hf Hf Hf Hf Hf O Hf O O O O O Hf Hf Hf Hf O O O Hf O O O Hf O O O Hf O O O O O Hf Hf O O O O Hf O Hf O O O O O O O O Ce O Pm Pm O Ce Pm Pm Pm Pm O O O O O", "tags": "001010011000010001111111000001010000111000110110110101100110010001101110211221221112112121212112221212111221111211212211222211222212122112121221111111111111111111111", "positions_angstrom": [[4.132, 8.754, 5.739], [2.688, 8.373, 5.037], [9.531, 10.334, 13.34], [7.721, 10.191, 6.1], [10.81, 9.587, 13.971], [3.812, 10.216, 6.347], [1.936, 1.716, 5.857], [4.857, 2.365, 9.936], [5.77, 7.77, 10.51], [5.612, 3.394, 6.451], [0.353, 2.418, 7.947], [10.269, 0.332, 6.453], [8.254, 7.881, 8.274], [9.225, 2.661, 10.146], [8.756, 3.938, 7.709], [3.432, 5.638, 8.157], [9.342, 2.672, 8.541], [2.871, 0.897, 10.711], [2.18, 5.298, 16.189], [6.462, 5.129, 9.621], [4.555, 8.799, 10.222], [4.869, 5.61, 13.539], [7.363, 1.62, 11.821], [1.102, 4.217, 11.291], [0.407, 1.832, 6.409], [3.043, 1.366, 8.127], [9.001, 9.326, 8.257], [4.945, 4.82, 6.028], [0.233, 7.231, 5.358], [8.516, 9.162, 12.888], [9.237, 6.753, 5.797], [3.424, 7.989, 9.483], [8.638, 3.799, 6.082], [2.546, 6.866, 8.782], [3.883, 5.871, 6.602], [1.753, 7.31, 5.884], [1.307, 5.834, 11.335], [6.251, 1.531, 13.014], [4.812, 10.216, 9.434], [9.83, 2.774, 5.582], [2.514, 5.866, 5.707], [5.71, 3.415, 8.055], [2.559, 0.501, 13.222], [3.586, 0.254, 12.058], [7.04, 8.724, 5.881], [4.915, 1.11, 12.272], [0.172, 6.646, 12.082], [8.46, 1.379, 8.063], [5.329, 3.919, 9.619], [9.882, 0.888, 12.096], [4.424, 7.41, 6.627], [6.847, 6.483, 10.448], [5.634, 8.903, 5.077], [3.904, 4.95, 12.421], [8.879, 2.168, 11.664], [9.16, 6.843, 7.42], [8.917, 5.226, 5.369], [3.935, 1.125, 9.474], [8.069, 7.232, 9.707], [3.354, 1.25, 6.558], [6.888, 8.104, 7.403], [9.258, 3.316, 12.685], [7.098, 3.296, 5.786], [4.581, 2.198, 6.047], [8.854, 0.055, 7.213], [4.081, 9.227, 11.731], [1.444, 6.313, 9.779], [1.863, 7.658, 7.504], [7.195, 6.194, 11.96], [4.838, 8.434, 14.399], [7.5, 0.282, 15.349], [8.114, 7.74, 5.134], [10.168, 1.714, 23.651], [8.019, 1.8, 18.119], [9.139, 5.112, 20.09], [7.359, 1.712, 23.702], [10.169, 5.217, 23.649], [6.26, 8.638, 19.792], [2.429, 3.463, 21.89], [4.924, 8.713, 23.652], [6.695, 0.349, 18.727], [9.409, 3.264, 17.794], [2.485, 8.848, 18.13], [0.963, 10.461, 23.278], [4.984, 5.22, 16.909], [5.191, 3.699, 19.662], [4.919, 1.719, 23.647], [6.28, 5.459, 19.498], [8.796, 1.714, 22.178], [4.077, 1.699, 20.023], [4.96, 6.962, 21.693], [3.853, 10.358, 18.104], [10.174, 8.715, 23.652], [9.789, 5.312, 14.713], [9.121, 10.501, 17.967], [4.916, 5.217, 23.653], [7.358, 5.212, 23.703], [4.954, 3.47, 21.692], [6.991, 5.584, 17.532], [6.213, 6.964, 23.278], [7.62, 8.876, 18.202], [3.547, 5.215, 22.176], [10.449, 3.484, 19.512], [9.996, 6.893, 19.543], [5.016, 7.063, 19.49], [7.679, 3.464, 21.889], [0.966, 6.964, 23.274], [0.948, 5.563, 19.055], [0.882, 2.228, 14.548], [9.002, 1.801, 19.988], [1.087, 1.663, 19.791], [10.205, 3.462, 21.695], [2.707, 5.059, 18.064], [2.683, 1.693, 18.295], [8.796, 5.214, 22.178], [5.071, 10.326, 19.669], [10.208, 10.462, 21.694], [2.109, 5.214, 23.7], [8.957, 8.776, 19.985], [10.432, 10.453, 19.457], [2.108, 1.713, 23.706], [7.365, 8.715, 23.704], [7.682, 10.463, 21.886], [6.208, 3.464, 23.276], [6.112, 7.431, 17.65], [1.452, 3.378, 18.048], [7.684, 6.965, 21.892], [6.216, 10.462, 23.276], [2.432, 10.464, 21.89], [4.958, 10.46, 21.695], [8.657, 6.989, 17.99], [10.208, 6.965, 21.692], [3.212, 1.782, 16.332], [3.551, 8.715, 22.178], [3.545, 1.714, 22.179], [2.347, 8.528, 16.192], [3.785, 5.22, 20.013], [2.435, 6.966, 21.884], [2.751, 6.077, 12.099], [0.959, 3.462, 23.278], [7.116, 1.554, 16.271], [8.8, 8.714, 22.179], [2.115, 8.712, 23.701], [3.697, 8.71, 20.054], [0.85, 8.529, 19.262], [3.928, 3.381, 18.176], [3.184, 3.635, 13.07], [7.607, 7.002, 14.42], [6.458, 0.264, 14.061], [7.282, 4.445, 15.978], [1.37, 2.588, 12.57], [7.46, 9.422, 16.188], [1.877, 10.655, 15.337], [7.722, 4.744, 13.739], [6.162, 2.891, 13.838], [6.399, 8.192, 13.266], [9.881, 7.406, 13.931], [10.828, 3.89, 15.948], [5.242, 3.112, 16.032], [3.927, 6.816, 15.584], [1.331, 10.622, 17.793], [4.523, 4.573, 10.922], [3.443, 7.023, 18.106], [8.899, 0.673, 14.604], [6.587, 3.207, 18.342]]}, "notes_on_the_results": {"known_limit": "Where our DFT code holds a lanthanide's 4f shell in the core, it uses pslibrary's PAW files with an added f projector. That projector was set by agreement with VASP, so a repeat in VASP isn't wholly independent. "}, "run_times": ["melt and quench of 2 cells with the learned potential PET-MAD, 64 runs (165 atoms): 2,588 to 6,067 s each on 4 vCPUs (AMD EPYC, Intel Xeon).", "r²SCAN relaxation in our DFT code, 128 runs (165 atoms): 529 to 2,604 s each on 16 vCPUs (AMD EPYC, Intel Xeon).", "HSE06 single point in our DFT code, 4 runs (165 atoms): 817 to 1,322 s each on 16 vCPUs (AMD EPYC, Intel Xeon)."]}